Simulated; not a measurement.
{"formula": "Na4Fe2(PO4)3", "space_group": "R-3c", "property": "altermagnetism and spin splitting", "method": {"name": "r²SCAN+U (U = 2.5 eV on Fe)", "program": "dft", "known_error": "Its classing of a given order agreed with a second analysis for all 137 antiferromagnets in our tests, so it is as sure as the calculated order and structure."}, "notes": ["The remaining notes are on the crystal's structure and ground state.", "In our tests on oxides, the gap in r²SCAN with a U missed measured ones by 0.5 eV on average, and was about as often too wide as too narrow.", "r²SCAN+U can choose the wrong magnetic order, or give one to a crystal that really has none."], "structure": {"cell": {"a": 8.972, "c": 21.062}, "sites": [["Na", "6b", 0, 0, 0], ["Na", "18e", 0.3647, 0, 0.25], ["Fe", "12c", 0, 0, 0.1489], ["P", "18e", 0.7011, 0, 0.25], ["O", "36f", 0.0101, 0.2061, 0.6903], ["O", "36f", 0.016, 0.1873, 0.4172]], "relaxed_in": "r²SCAN+U (U = 2.5 eV on Fe)", "starting_structure": "a measured one from the Crystallography Open Database"}, "values": {"is_altermagnet": false, "largest_spin_moment_within_a_sphere_μB": 3.79, "best_other_order_less_best_altermagnet_meV_per_magnetic_atom": -43}, "ground_state": {"method": "r²SCAN+U", "program": "dft", "energy_above_hull_meV_per_atom": 14, "magnetic_order": "antiferromagnetic"}, "notes_on_the_results": {"notes": ["In the calculated order, spins are parallel out to 4.26 Å, and opposed in all of the Fe–Fe pairs at 5.23 Å and in none at 5.87 Å. The real crystal's pattern can be another.", "It isn't an altermagnet, since an inversion takes one spin's atoms to the other's, which makes the two spins' bands the same at every k-point. Of the orders that were searched, the best altermagnet lies 43 meV per Fe higher. That compares the best order of each sort on the structure and k-points of the search's rougher runs, and so leaves out what each gains by relaxing."]}}